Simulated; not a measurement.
{"material": "amorphous Y₀.₇Hf₀.₃O₁N₀.₄₃ on 4H-SiC", "family": "amorphous insulators on GaN and silicon carbide", "design": {"channel": "4H-SiC", "host": "Y", "guest": "Hf", "share": 0.3, "nitrogen": 0.3}, "what": "one cell of amorphous Y₀.₇Hf₀.₃O₁N₀.₄₃", "formula": "Hf12Y28N18O39", "method": "Quenched from the melt with the learned potential PET-MAD, which also gave the vibrations, and relaxed with its cell in r²SCAN (our DFT code). The gap with vibrations is from one snapshot, so its difference from the gap at rest is noisy. A gap is at Γ. It passes over one filled level for every 20 anions, and up to as many empty ones that are spread over fewer than ten atoms. The optical permittivity is from r²SCAN in VASP.", "check_against_measurements": {"summary": "Barriers for holes were compared with 18 photoemission values from three groups, mostly of simple oxides on GaN. A change of insulator within one group's values was 0.63 eV off, against 1.03 eV for predicting no change, but among the metal oxides alone it was hardly better than predicting no change. Barriers for electrons failed the same check (1.6 eV off, no better than no change), and oxynitrides, the interface's own dipole and the other properties are unchecked.", "properties": {"barrier for holes": {"bar": "missed, with an error in a change of 0.63 eV, where 0.5 was allowed and predicting no change gives 1.03", "least_change_taken_as_resolved": "0.65 eV"}}, "failed": {"barrier for electrons": "an error in a change of 1.63 eV, against a bar of 0.50 and 1.60 for predicting no change"}}, "known_limit": "Against 12 measured cases on GaN and SiC, ten of this method's conduction edges were within about 0.8 eV, as often high as low. MgO's was about 3 eV too low, and that of an oxide of Al and Ti 1.5 eV too high. So a change in the barrier for electrons between insulators was no better than predicting none.", "caveats": ["By our own rule, a cell is partly crystallised if its cations' strongest Bragg peak is over half a perfect crystal's. Glassy ones have 0.15 to 0.4 of it, and some lie between.", "The hybrid's gaps of these glasses can miss those of real films by about 2 eV either way. Silica's is 9.9 eV against a measured 8.9 (Afanas'ev and Stesmans, 2000), and MgO's barriers on GaN are 2.3 eV for holes and 0.1 for electrons, against a measured 1.2 and 2.8 (Supardan and colleagues, 2019)."], "quench_ps": 13.8, "partly_crystallised": true, "density_g_cm3": 6.159, "optical_permittivity_zz": 4.625, "gap_ev": {"r2scan": 2.78, "hse06": 3.543, "dielectric_dependent_pbe0": 4.012, "dielectric_dependent_pbe0_with_vibrations": 3.86}, "cations": {"Hf": {"anions_around": 5.583, "median_bond_angstrom": 2.131}, "Y": {"anions_around": 5.857, "median_bond_angstrom": 2.286}}, "largest_force_left_ev_angstrom": 0.045, "structure_from_learned_potential": {"lattice_angstrom": [[11.377, 0.0, 0.0], [0.0, 11.377, 0.0], [0.0, 0.0, 11.377]], "sites_fractional": [["Hf", 0.2689, 0.1258, 0.6773], ["O", 0.9805, 0.6976, 0.0161], ["Hf", 0.0306, 0.9395, 0.6216], ["O", 0.6783, 0.4415, 0.9454], ["O", 0.8271, 0.3082, 0.4694], ["O", 0.843, 0.054, 0.1772], ["Hf", 0.5152, 0.9804, 0.4373], ["Hf", 0.4611, 0.6503, 0.5509], ["Y", 0.2169, 0.437, 0.5044], ["Y", 0.013, 0.6997, 0.3991], ["Y", 0.5492, 0.7081, 0.2802], ["Y", 0.8136, 0.9204, 0.3139], ["Y", 0.1807, 0.6823, 0.6829], ["O", 0.3283, 0.5424, 0.6576], ["O", 0.9188, 0.4376, 0.9102], ["O", 0.8489, 0.7861, 0.4445], ["Y", 0.7506, 0.7048, 0.5839], ["O", 0.1751, 0.1213, 0.2353], ["Hf", 0.1051, 0.7702, 0.1247], ["O", 0.9554, 0.7954, 0.232], ["O", 0.8723, 0.5292, 0.1982], ["N", 0.4281, 0.5725, 0.195], ["O", 0.0555, 0.6295, 0.8107], ["O", 0.9129, 0.0525, 0.5426], ["Y", 0.9504, 0.4139, 0.353], ["N", 0.1248, 0.1581, 0.7702], ["Y", 0.99, 0.2182, 0.5728], ["Y", 0.3106, 0.9707, 0.1775], ["O", 0.9248, 0.3146, 0.724], ["Y", 0.919, 0.7764, 0.8418], ["O", 0.3308, 0.7855, 0.625], ["N", 0.4736, 0.8025, 0.4364], ["O", 0.6259, 0.6602, 0.0532], ["N", 0.0842, 0.8855, 0.7818], ["O", 0.6061, 0.0372, 0.9989], ["Y", 0.7369, 0.0196, 0.6087], ["O", 0.3199, 0.3126, 0.3039], ["O", 0.4086, 0.2367, 0.761], ["N", 0.2092, 0.8745, 0.0293], ["Y", 0.2646, 0.2765, 0.1192], ["Y", 0.7473, 0.3242, 0.8082], ["O", 0.0204, 0.0773, 0.9789], ["Y", 0.621, 0.6282, 0.8476], ["N", 0.0814, 0.3152, 0.059], ["Hf", 0.259, 0.6061, 0.2687], ["N", 0.5728, 0.7181, 0.6743], ["N", 0.1728, 0.0443, 0.5421], ["Hf", 0.0268, 0.2678, 0.8887], ["O", 0.1604, 0.4032, 0.8415], ["N", 0.362, 0.0334, 0.3628], ["Y", 0.8198, 0.6979, 0.1175], ["N", 0.7762, 0.8467, 0.9648], ["O", 0.8762, 0.2837, 0.2343], ["N", 0.5077, 0.0356, 0.6083], ["O", 0.0965, 0.7998, 0.5382], ["N", 0.2012, 0.6202, 0.0969], ["N", 0.5949, 0.5682, 0.4478], ["Y", 0.818, 0.3872, 0.0801], ["N", 0.5816, 0.2951, 0.4591], ["O", 0.8432, 0.2263, 0.9524], ["O", 0.5023, 0.8056, 0.9039], ["N", 0.095, 0.2921, 0.4323], ["Y", 0.4611, 0.8766, 0.7257], ["N", 0.2021, 0.7772, 0.2922], ["Y", 0.8111, 0.0405, 0.9931], ["Y", 0.7153, 0.2168, 0.3312], ["Y", 0.0063, 0.1616, 0.1617], ["N", 0.6859, 0.0335, 0.4117], ["Hf", 0.161, 0.9934, 0.8987], ["Y", 0.481, 0.4184, 0.339], ["O", 0.6915, 0.8226, 0.2081], ["Hf", 0.6899, 0.4314, 0.5251], ["O", 0.3291, 0.012, 0.8107], ["Hf", 0.6095, 0.859, 0.035], ["O", 0.8049, 0.6341, 0.7612], ["Hf", 0.5327, 0.2335, 0.6233], ["Y", 0.3723, 0.704, 0.0282], ["O", 0.4572, 0.84, 0.1458], ["Y", 0.4526, 0.1386, 0.925], ["N", 0.6122, 0.3988, 0.6815], ["O", 0.8456, 0.5372, 0.532], ["O", 0.4376, 0.56, 0.9092], ["O", 0.6242, 0.3555, 0.2017], ["O", 0.6777, 0.1655, 0.719], ["O", 0.3208, 0.2542, 0.5524], ["Y", 0.2695, 0.8747, 0.4576], ["O", 0.3132, 0.1055, 0.0406], ["O", 0.4101, 0.3217, 0.9922], ["O", 0.8514, 0.8724, 0.6768], ["Y", 0.3495, 0.42, 0.8096], ["Y", 0.5301, 0.4607, 0.0619], ["Hf", 0.2392, 0.1723, 0.3999], ["O", 0.1109, 0.534, 0.342], ["Y", 0.9478, 0.5084, 0.7085], ["O", 0.085, 0.5546, 0.5785], ["O", 0.3466, 0.5506, 0.423], ["Y", 0.0776, 0.5229, 0.9771]]}, "structure_after_r2scan": {"lattice_angstrom": [[11.298, 0.292, -0.031], [0.292, 11.409, 0.231], [-0.031, 0.231, 11.532]], "sites_fractional": [["Hf", 0.2737, 0.1301, 0.6751], ["O", 0.9819, 0.7043, 0.0159], ["Hf", 0.0401, 0.9538, 0.621], ["O", 0.6675, 0.4355, 0.9413], ["O", 0.8387, 0.33, 0.4526], ["O", 0.8487, 0.0404, 0.1708], ["Hf", 0.5194, 0.9792, 0.4389], ["Hf", 0.4622, 0.6449, 0.5538], ["Y", 0.2133, 0.4453, 0.5132], ["Y", 0.0193, 0.6997, 0.4119], ["Y", 0.5475, 0.7058, 0.2841], ["Y", 0.8068, 0.9088, 0.3072], ["Y", 0.1774, 0.6894, 0.6868], ["O", 0.3214, 0.542, 0.66], ["O", 0.9152, 0.4384, 0.9089], ["O", 0.8452, 0.7737, 0.4435], ["Y", 0.7513, 0.7141, 0.5973], ["O", 0.174, 0.1272, 0.2397], ["Hf", 0.1013, 0.7692, 0.1256], ["O", 0.954, 0.7825, 0.235], ["O", 0.8979, 0.5163, 0.1653], ["N", 0.4315, 0.5729, 0.197], ["O", 0.0585, 0.6331, 0.8184], ["O", 0.9134, 0.0733, 0.5568], ["Y", 0.9713, 0.4005, 0.3247], ["N", 0.1247, 0.1654, 0.7612], ["Y", 0.9921, 0.2335, 0.5763], ["Y", 0.3083, 0.9667, 0.1773], ["O", 0.9184, 0.321, 0.7256], ["Y", 0.9183, 0.785, 0.8433], ["O", 0.3304, 0.7826, 0.6213], ["N", 0.4786, 0.8025, 0.4403], ["O", 0.6332, 0.6556, 0.0508], ["N", 0.0899, 0.8871, 0.7795], ["O", 0.5991, 0.0334, 0.0026], ["Y", 0.7366, 0.0288, 0.6077], ["O", 0.327, 0.3098, 0.2938], ["O", 0.4006, 0.2401, 0.7607], ["N", 0.2049, 0.8759, 0.032], ["Y", 0.2631, 0.271, 0.1181], ["Y", 0.7388, 0.3228, 0.804], ["O", 0.0213, 0.0819, 0.9654], ["Y", 0.619, 0.6231, 0.8532], ["N", 0.0768, 0.3101, 0.0574], ["Hf", 0.2612, 0.6036, 0.2707], ["N", 0.5686, 0.7058, 0.6762], ["N", 0.1814, 0.0483, 0.5428], ["Hf", 0.0271, 0.2702, 0.8855], ["O", 0.1541, 0.4027, 0.8439], ["N", 0.3654, 0.0311, 0.357], ["Y", 0.8228, 0.6941, 0.1156], ["N", 0.7773, 0.8515, 0.9694], ["O", 0.8821, 0.2701, 0.2266], ["N", 0.5108, 0.032, 0.6065], ["O", 0.0963, 0.8141, 0.5359], ["N", 0.1989, 0.6172, 0.1011], ["N", 0.5918, 0.5641, 0.4406], ["Y", 0.8152, 0.3797, 0.0719], ["N", 0.5938, 0.2915, 0.4626], ["O", 0.8376, 0.2272, 0.9526], ["O", 0.5029, 0.8036, 0.9006], ["N", 0.106, 0.2992, 0.4391], ["Y", 0.46, 0.8714, 0.7199], ["N", 0.2068, 0.7759, 0.2916], ["Y", 0.7987, 0.0427, 0.9931], ["Y", 0.7257, 0.2187, 0.3342], ["Y", 0.0078, 0.1463, 0.1479], ["N", 0.6899, 0.0303, 0.4096], ["Hf", 0.163, 0.9929, 0.8934], ["Y", 0.4827, 0.4144, 0.3415], ["O", 0.6872, 0.8143, 0.2064], ["Hf", 0.6923, 0.4352, 0.5267], ["O", 0.331, 0.0113, 0.8087], ["Hf", 0.6069, 0.8529, 0.0318], ["O", 0.8048, 0.6467, 0.7793], ["Hf", 0.5276, 0.2409, 0.6212], ["Y", 0.3689, 0.7047, 0.0294], ["O", 0.4545, 0.8367, 0.1401], ["Y", 0.4475, 0.1357, 0.9225], ["N", 0.5981, 0.3997, 0.6759], ["O", 0.8261, 0.538, 0.5739], ["O", 0.4297, 0.5615, 0.9139], ["O", 0.6286, 0.3521, 0.2031], ["O", 0.6709, 0.1648, 0.7265], ["O", 0.336, 0.2541, 0.5464], ["Y", 0.272, 0.8761, 0.4538], ["O", 0.3072, 0.1024, 0.0369], ["O", 0.4087, 0.3179, 0.9933], ["O", 0.8492, 0.8762, 0.6727], ["Y", 0.346, 0.4228, 0.8156], ["Y", 0.5237, 0.4534, 0.0642], ["Hf", 0.2474, 0.178, 0.3971], ["O", 0.1122, 0.5351, 0.347], ["Y", 0.9488, 0.5148, 0.7248], ["O", 0.0776, 0.5723, 0.5804], ["O", 0.347, 0.5435, 0.4268], ["Y", 0.0671, 0.5213, 0.99]]}, "run_times": ["r²SCAN and HSE06 on the channel's crystal in our DFT code (8 atoms): 8 s on 16 vCPUs (Intel Xeon).", "melt, quench and vibrations of the glass with PET-MAD, 6 runs (97 atoms): 1,109 to 1,842 s each on 4 vCPUs (AMD EPYC).", "r²SCAN relaxation of the glass in our DFT code, 6 runs (97 atoms): 119 to 697 s each on 16 vCPUs (AMD EPYC, Intel Xeon).", "levels of the glass in our DFT code, once with HSE06 and twice with dielectric-dependent PBE0, 6 runs (97 atoms): 278 to 493 s each on 16 vCPUs (AMD EPYC, Intel Xeon).", "melt and quench of the insulator on the channel with PET-MAD, 10 runs (276 atoms): 1,181 to 1,949 s each on 16 vCPUs (AMD EPYC).", "r²SCAN relaxation of the stack in our DFT code, 10 runs (372 atoms): 397 to 1,478 s each on 16 vCPUs (AMD EPYC, Intel Xeon)."]}